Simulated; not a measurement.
{"formula": "WMo2Te4Se2", "space_group": "P3m1", "property": "relaxed structure and formation energy", "method": {"name": "r²SCAN+rVV10", "program": "our DFT code", "known_error": "On layered crystals in our tests, it missed measured formation enthalpies by 0.08 eV per atom and volumes by 1.9% on average. Its competing phases and elements may have used any of our builds. Put on one zero, their energies agreed within 0.13 meV per atom in nine of ten, but about one magnetic run in fifty ended in another state."}, "notes": ["A learned potential took the relaxation's first steps, and DFT finished it. No distortion of lower symmetry was looked for, except any that an order of spins or orbitals brings, so the crystal may be unstable against one.", "The values with spin–orbit coupling rest on a further run, with no atom moved. All the others leave it out. In our tests on six compounds, our DFT code and VASP differed by 0.01 eV per atom on average in the coupling's effect on the formation energy.", "The hull is built from a list of measured and predicted phases of these elements, in the same method. Most of those were relaxed by a learned potential and then loosely by DFT, which in a few left the potential's cell as it was.", "In our tests the cohesive energies of 22 transition metals missed by 0.4 eV per atom on average, and a compound carries its elements' errors in proportion.", "A label such as Mo1 counts that element's sites, in the structure's order.", "The formation energy is relative to bcc W, bcc Mo, trigonal Te and trigonal Se.", "Without spin–orbit coupling, a narrow gap in r²SCAN+rVV10 of a compound of Sb, Te, Hg or Tl can be too wide as well as too narrow."], "caution": "Some of these results are doubtful; see the notes after them.", "values": {"formation_energy_eV_per_atom": -0.367, "energy_above_hull_meV_per_atom": 42, "cohesive_energy_eV_per_atom": 4.35, "band_gap_eV": 0.6, "gap_is_direct": true, "least_direct_gap_eV": 0.6, "density_g_per_cm3": 7.83, "volume_Å3_per_atom": 24.62, "magnetic_order": "none", "formation_energy_with_spin_orbit_eV_per_atom": -0.353, "band_gap_with_spin_orbit_eV": 0.51, "least_direct_gap_with_spin_orbit_eV": 0.51, "dimensions_of_bonding": 2, "is_polar": true, "nearest_neighbours_Å": {"W–Se": 2.56, "Mo–Te": 2.7}, "neighbours": {"W": "6 Se (3 at 2.56 and 3 at 2.57 Å) and 6 W at 3.45 Å [WSe₆ trigonal prism]", "Mo1 and Mo2": "6 Te at 2.70 to 2.71 Å [MoTe₆ trigonal prism]", "Te1, Te2, Te3 and Te4": "3 Mo at 2.70 to 2.71 Å", "Se1 and Se2": "3 W at 2.56 to 2.57 Å"}, "shortest_distances_of_other_pairs_Å": {"Mo–Mo": 3.45}, "lowest_mixture_of_other_formulas": [{"formula": "MoTe2", "space_group": "P6_3/mmc", "share_of_atoms": 0.667, "formation_energy_eV_per_atom": -0.306, "structure_is_from": "the Materials Project"}, {"formula": "WSe2", "space_group": "P6_3/mmc", "share_of_atoms": 0.333, "formation_energy_eV_per_atom": -0.614, "structure_is_from": "the Materials Project"}], "energy_above_that_mixture_meV_per_atom": 42}, "structure": {"cell": {"a": 3.451, "c": 21.477}, "sites": [["W", "1a", 0, 0, 0], ["Mo", "1a", 0, 0, 0.348], ["Mo", "1b", "1/3", "2/3", 0.6826], ["Te", "1a", 0, 0, 0.5974], ["Te", "1a", 0, 0, 0.7677], ["Te", "1b", "1/3", "2/3", 0.2629], ["Te", "1b", "1/3", "2/3", 0.4332], ["Se", "1b", "1/3", "2/3", 0.0752], ["Se", "1b", "1/3", "2/3", 0.9248]], "relaxed_in": "r²SCAN+rVV10", "before_relaxation": {"source": "a calculated one from the Alexandria database", "space_group": "P3m1", "cell": {"a": 3.47, "c": 22.799}, "sites": [["W", "1a", 0, 0, 0], ["Mo", "1a", 0, 0, 0.3482], ["Mo", "1b", "1/3", "2/3", 0.6807], ["Te", "1a", 0, 0, 0.5999], ["Te", "1a", 0, 0, 0.7615], ["Te", "1b", "1/3", "2/3", 0.2674], ["Te", "1b", "1/3", "2/3", 0.4291], ["Se", "1b", "1/3", "2/3", 0.0715], ["Se", "1b", "1/3", "2/3", 0.9285]]}}, "notes_on_the_results": {"notes": ["With a gap as narrow as this crystal's, r²SCAN+rVV10 can put the wrong valley lowest, as it does in Ge.", "In a separate calculation of its elastic constants at 0 K, a strain lowered the structure's energy, so it came out mechanically unstable. These values are for it undistorted.", "Through its 6 Se, W shares edges with 6 W. Through its 6 Te, each Mo shares edges with 6 Mo.", "The strongest bonds, judged by their lengths, form layers, and the shortest contact between those is Te–Se at 3.92 Å.", "No moments survive from a start with parallel spins.", "The band gap is direct, at H. The conduction bands are as low at K, to within 0.01 eV."]}, "run_times": {"relaxation_and_ground_state": ["The learned potential PET-MAD, first guess at the structure, which DFT may not use (9 atoms): 14 s on 4 vCPUs (Intel Xeon).", "Our DFT code, r²SCAN+rVV10 single point, 3 runs (9 atoms): from 20 s (49 k-points, spin-polarised) to 30 s (98 k-points) on 4 vCPUs, summing to 71 s.", "Our DFT code, r²SCAN+rVV10 relaxation, 2 runs (9 atoms): 9 s (225 k-points, 2 steps) and 14 s (144 k-points, 6 steps) on 16 vCPUs (AMD EPYC).", "Our DFT code, r²SCAN+rVV10 single point with band energies (9 atoms, 144 k-points, bands at 78 k-points): 12 s on 16 vCPUs (AMD EPYC).", "Our DFT code, r²SCAN+rVV10 single point with band energies (9 atoms, 144 k-points, bands at 13 k-points): 15 s on 4 vCPUs (AMD EPYC).", "Our DFT code, r²SCAN+rVV10+SOC single point with band energies (9 atoms, 98 k-points, bands at 10 k-points): 16 s on 16 vCPUs (AMD EPYC).", "Together these used 20 vCPU-minutes."]}}